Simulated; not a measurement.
{"formula": "Rb4Ru2OCl10", "space_group": "I4/mmm", "property": "band gap", "method": {"name": "HSE06, without phonons or spin–orbit coupling, but for the values that name the coupling", "program": "dft", "known_error": "In our tests on 13 compounds of Ru, Rh or Os without moments, to which it gave under 2.3 eV, HSE06's gap was always wider than the measured one, by 0.35 eV on average."}, "notes": ["Coordinates of k are in the reciprocal axes of the conventional cell."], "values": {"band_gap_eV": 1.61, "gap_type": "direct", "valence_top_at": "zone-boundary point k = (0.5, 0.5, 0)", "conduction_bottom_at": "zone-boundary point k = (0.5, 0.5, 0)", "least_direct_gap_eV": 1.61, "band_gap_with_spin_orbit_eV": 1.55}, "structure": {"cell": {"a": 7.265, "c": 17.068}, "sites": [["Rb", "4c", 0, 0.5, 0], ["Rb", "4d", 0, 0.5, 0.25], ["Ru", "4e", 0, 0, 0.105], ["O", "2a", 0, 0, 0], ["Cl", "4e", 0, 0, 0.2416], ["Cl", "16m", 0.2314, 0.2314, 0.1145]], "relaxed_in": "r²SCAN+rVV10", "starting_structure": "a guess, made by putting other elements into another crystal's structure, and relaxing or resizing it with learned potentials"}, "ground_state": {"method": "r²SCAN+rVV10", "program": "dft", "energy_above_hull_meV_per_atom": 7, "band_gap_eV": 0.79, "magnetic_order": "none"}, "notes_on_the_results": {"notes": ["The gap with spin–orbit coupling is HSE06's, less the 0.06 eV that the coupling takes from the gap in r²SCAN on this structure."]}, "run_times": {"this_property": ["HSE06 single point with band energies (17 atoms, 32 k-points, bands at 3 k-points): 19 s on 16 vCPUs (AMD EPYC).", "r²SCAN single point, 2 runs (17 atoms): 16 s (32 k-points) and 22 s (75 k-points) on 4 vCPUs (Intel Xeon).", "r²SCAN single point with band energies (17 atoms, 75 k-points, bands at 35 k-points): 6 s on 16 vCPUs (AMD EPYC).", "r²SCAN single point with band energies (17 atoms, 75 k-points, bands at 14 k-points): 28 s on 4 vCPUs (Intel Xeon).", "r²SCAN+SOC single point with band energies (17 atoms, 32 k-points, with a search for the band edges over many further k-points): 14 s on 16 vCPUs (AMD EPYC).", "Together these used 15 vCPU-minutes.", "Of these, the runs added for a study of the band edges with spin–orbit coupling (methods run: r²SCAN, r²SCAN+SOC) used 9.7 vCPU-minutes.", "A calculation may also rest on runs that weren't added for it."]}}